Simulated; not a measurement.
{"formula": "AgScHfS4", "space_group": "Imma", "property": "refractive index and optical absorption", "method": {"name": "r²SCAN by independent particles, moved to HSE06's gap, without excitons, local fields, phonons or spin–orbit coupling", "program": "dft", "known_error": "In our tests on 54 crystals with direct gaps over 1.2 eV, it missed the refractive index measured below the gap by 3% on average, while Abbe numbers were about a quarter too high, and absorption near the edge was often only half the measured."}, "notes": ["The onsets share the error of HSE06's gap. In our tests on nine compounds of Cu with an early transition metal, HSE06 was usually too wide, by 0.3 eV on average, and in two such oxides of Ag it was within 0.25.", "The remaining notes are on the crystal's structure and ground state.", "r²SCAN puts Cu's and Ag's filled d levels too high, so such a compound's gap is typically 0.6 to 1.1 eV too narrow, and can close."], "caution": "Some of these results are doubtful; see the notes after them.", "structure": {"cell": {"a": 7.532, "b": 7.59, "c": 10.718}, "sites": [["Ag", "4e", 0, 0.25, 0.6216], ["Sc", "4a", 0, 0, 0], ["Hf", "4c", 0.25, 0.25, 0.25], ["S", "8h", 0, 0.021, 0.2432], ["S", "8i", 0.2313, 0.25, 0.0139]], "relaxed_in": "r²SCAN", "starting_structure": "a calculated one from the Alexandria database"}, "values": {"refractive_index_at_long_wavelengths": 2.71, "electronic_permittivity": 7.33, "refractive_index_at_589_nm": 3.0, "refractive_index_at_589_nm_by_polarisation": {"along a": 3.02, "along b": 2.99, "along c": 2.99}, "birefringence_at_long_wavelengths": 0.027, "birefringence_at_589_nm": 0.03, "abbe_number": null, "onset_of_direct_absorption_at_1_per_μm_eV": 1.73, "onset_above_band_gap_eV": 0.17, "onset_of_direct_absorption_at_10_per_μm_eV": 3.01, "direct_absorption_at_589_nm_per_μm": 2.6, "efficiency_of_an_ideal_solar_cell_0.5_μm_thick_by_direct_absorption_percent": 24.1}, "ground_state": {"method": "r²SCAN", "program": "dft", "energy_above_hull_meV_per_atom": 0, "magnetic_order": "none"}, "notes_on_the_results": {"notes": ["Every transition is moved up by 0.59 eV, which makes the least direct gap 1.56 eV, as in HSE06. That is also its band gap.", "The transition across r²SCAN's least direct gap, at Γ, is weak: its Kane energy 2|p|²/m is 0.03 eV, as a mean over polarisations (0.08 along a, 0.00 along b and 0.00 along c). The first transition at that point whose mean Kane energy is 1 eV or more lies 1.36 eV higher.", "Some polarisation reaches 1 per μm at 1.69 eV, and at 1.78 eV all of them do, a spread of 0.09 eV. By axis, it is first reached at 1.78 eV along a, 1.74 eV along b and 1.69 eV along c.", "Up to 9 eV, the mean ε₂, smoothed, has peaks of 13 at 3.7 eV and 7.5 at 6.5 eV.", "Light of 589 nm lies above the direct gap, so the index there is the real part of a complex one, which we haven't tested and which can change fast with the wavelength. The mean index rises by 0.2018 from 656 to 486 nm, for an Abbe number of 9.9, which doesn't count, since the crystal absorbs at or near those wavelengths.", "Sunlight (AM1.5G) offers 26.9 mA/cm² above the band gap of 1.56 eV, of which a film 500 nm thick on a mirror, with no reflection at its front, absorbs 20.9. With only the radiative loss of a perfect absorber with that gap, a film's efficiency would be 24.1%."]}, "run_times": {"this_property": ["HSE06 single point with band energies (14 atoms, 48 k-points, bands at 1 k-point): 36 s on 16 vCPUs (AMD EPYC).", "r²SCAN single point with independent-particle optics, 2 runs (14 atoms, 5×5×5 k-mesh): 31 s (1 k-point for the optics, 41 empty bands) and 13 min (78 empty bands) on 4 vCPUs (AMD EPYC).", "Together these used 64 vCPU-minutes."]}}